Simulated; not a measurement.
{"formula": "Ba8Pt3Ag", "space_group": "R-3m", "property": "one free layer's structure and bands, and the energy to peel it off the crystal", "method": {"name": "r²SCAN+rVV10", "program": "dft", "known_error": "Layers with moments or a Hubbard U are all but untested against measurement, and in our tests of r²SCAN+rVV10 on others its exfoliation energies lay within the wide scatter of measurements for three crystals and 35% under the one measurement for a fourth, and of gapless layers only graphene has been compared, whose work function it put 0.3 eV too low."}, "notes": ["The layer's values leave out spin–orbit coupling.", "The free layer keeps the order of spins that it has within the crystal, and no other was tried.", "r²SCAN can give a metal moments that the real one lacks, so the layer's may be false, and so may the bands that it has with them.", "The layer was relaxed with about 14 Å of vacuum between its images, keeping its symmetry, and wasn't tested for distortions or unstable vibrations. Its cell is converged to about 0.3% by its stress, with any steps made between relaxations in fixed cells.", "The space group and the ground state are the bulk crystal's, as are the sizes of the errors in the later notes, though their warnings about the method hold for the layer too."], "caution": "Some of these results are doubtful; see the notes after them.", "values": {"exfoliation_energy_meV_per_Å2": 31.5, "exfoliation_energy_meV_per_atom": 194, "layer_band_gap_eV": 0.0, "layer_states_at_fermi_level_per_eV_per_atom": 0.86, "layer_work_function_eV": 2.62, "layer_magnetic_order": "ferromagnetic", "layer_net_moment_μB_per_formula_unit": 0.96, "layer_thickness_between_outermost_nuclei_Å": 3.33, "layer_strain_when_freed_percent": 0.2, "layer_spacing_in_the_crystal_Å": 7.33, "shortest_contact_between_layers_Å": 4.68}, "structure": {"free_layer": {"layer_group_in_its_standard_setting": "p-3m1", "cell": {"a": 9.26, "b": 9.26, "gamma": 120.0}, "columns": ["element", "x", "y", "height_Å"], "atoms": [["Ba", 0.1748, 0.3496, -1.665], ["Ba", 0.1748, 0.8252, -1.665], ["Ba", 0.6504, 0.8252, -1.665], ["Ba", 0.6667, 0.3333, -1.655], ["Ba", 0.3333, 0.6667, 1.655], ["Ba", 0.3496, 0.1748, 1.665], ["Ba", 0.8252, 0.1748, 1.665], ["Ba", 0.8252, 0.6504, 1.665], ["Pt", 0.0, 0.5, 0.0], ["Pt", 0.5, 0.0, 0.0], ["Pt", 0.5, 0.5, 0.0], ["Ag", 0.0, 0.0, 0.0]], "relaxed_in": "r²SCAN+rVV10"}, "bulk_crystal": {"cell": {"a": 9.245, "c": 22.005}, "sites": [["Ba", "6c", 0, 0, 0.2434], ["Ba", "18h", 0.1582, 0.8418, 0.0894], ["Pt", "9d", 0.5, 0, 0.5], ["Ag", "3b", 0, 0, 0.5]], "relaxed_in": "r²SCAN+rVV10", "starting_structure": "a calculated one from the Alexandria database"}}, "ground_state": {"method": "r²SCAN+rVV10", "program": "dft", "energy_above_hull_meV_per_atom": 25, "magnetic_order": "ferromagnetic", "kind_of_order_is_decided_in_this_method": false}, "notes_on_the_results": {"notes": ["Those differ slightly, which adds to the error of any difference between the runs, and can by itself fail a check.", "The shortest contact between the crystal's layers is Ba–Ba, which may be partly a chemical bond, unlike those in the van der Waals crystals of our tests.", "The remaining notes are on the crystal's structure and ground state.", "The magnetic order is undecided, since no order with opposed spins was tried. DFT often gives a metal weak moments that the real one lacks, so this one's may not be real."]}, "run_times": {"this_property": ["r²SCAN+rVV10 single point, 9 runs (12 atoms, 324 k-points, spin-polarised): 2.0 to 6.1 min each on 16 vCPUs, summing to 32 min.", "r²SCAN+rVV10 single point, 2 runs (12 atoms, 36 k-points, spin-polarised, cell with vacuum): 75 to 77 s each on 16 vCPUs (AMD EPYC).", "r²SCAN+rVV10 relaxation in a fixed cell, 3 runs (12 atoms, 36 k-points, spin-polarised, cell with vacuum, 4 steps): 2.3 to 3.0 min each on 16 vCPUs (AMD EPYC), summing to 8.1 min.", "r²SCAN+rVV10 single point with band energies (12 atoms, 36 k-points, bands at 46 k-points, spin-polarised, cell with vacuum): 2.0 min on 16 vCPUs (AMD EPYC).", "Together these used 12 vCPU-hours."]}}